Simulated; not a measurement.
{"formula": "Ba5Sb3", "space_group": "P6_3/mcm", "property": "relaxed structure and formation energy", "method": {"name": "r²SCAN+rVV10", "program": "dft", "known_error": "On compounds with a large volume per atom in our tests, it missed measured formation enthalpies by 0.06 eV per atom and volumes by 1.7% on average. Its competing phases and elements may have used any of our builds. Put on one zero, their energies agreed within 0.13 meV per atom in nine of ten, but about one magnetic run in fifty ended in another state."}, "notes": ["The values with spin–orbit coupling rest on a further run, with no atom moved and the spins started along c. All the others leave it out.", "A label such as Ba1 counts that element's sites, in the structure's order.", "The formation energy is relative to bcc Ba and rhombohedral Sb.", "Its gap is called direct or indirect in the zone of the magnetic cell, which is twice as large as the crystal's primitive cell and folds its bands.", "r²SCAN+rVV10 can choose the wrong magnetic order, or give one to a crystal that really has none."], "structure": {"cell": {"a": 10.053, "c": 7.753}, "sites": [["Ba", "4d", "1/3", "2/3", 0], ["Ba", "6g", 0.2563, 0, 0.25], ["Sb", "6g", 0.6096, 0, 0.25]], "relaxed_in": "r²SCAN+rVV10", "before_relaxation": {"source": "a calculated one from the Materials Project", "space_group": "P6_3/mcm", "cell": {"a": 10.135, "c": 7.895}, "sites": [["Ba", "4d", "1/3", "2/3", 0], ["Ba", "6g", 0.2563, 0, 0.25], ["Sb", "6g", 0.6099, 0, 0.25]]}}, "values": {"formation_energy_eV_per_atom": -1.264, "energy_above_hull_meV_per_atom": 0, "cohesive_energy_eV_per_atom": 3.7, "band_gap_eV": 0.45, "gap_is_direct": false, "least_direct_gap_eV": 0.51, "density_g_per_cm3": 5.15, "volume_Å3_per_atom": 42.41, "magnetic_order": "antiferromagnetic", "kind_of_order_is_decided_in_this_method": true, "net_moment_μB_per_formula_unit": 0.0, "formation_energy_with_spin_orbit_eV_per_atom": -1.266, "band_gap_with_spin_orbit_eV": 0.46, "dimensions_of_bonding": 3, "is_polar": false, "nearest_neighbours_Å": {"Ba–Sb": 3.45}, "neighbours": {"Ba1": "6 Sb at 3.66 Å and 8 Ba (2 at 3.88 and 6 at 4.26 Å)", "Ba2": "5 Sb (2 at 3.45, 1 at 3.55 and 2 at 4.10 Å) and 6 Ba (4 at 4.26 and 2 at 4.46 Å)", "Sb": "9 Ba (7 at 3.45 to 3.66 and 2 at 4.10 Å)"}, "lowest_mixture_of_other_formulas": [{"formula": "Ba3Sb2", "space_group": "Pnma", "share_of_atoms": 0.625, "formation_energy_eV_per_atom": -1.299, "structure_is_from": "our own calculations"}, {"formula": "Ba2Sb", "space_group": "I4/mmm", "share_of_atoms": 0.375, "formation_energy_eV_per_atom": -1.099, "structure_is_from": "the Materials Project"}], "energy_above_that_mixture_meV_per_atom": null}, "measured": ["Measured: density 5.25 g/cm³ (Mn5Si3 type, X-ray diffraction)."], "notes_on_the_results": {"notes": ["DFT reaches this structure both by itself and after a learned potential has taken the relaxation's first steps. No distortion of lower symmetry was looked for, except any that an order of spins or orbitals brings, so the crystal may be unstable against one.", "The hull is built from a list of measured and predicted phases of these elements, in the same method. Most of those were relaxed by a learned potential and then loosely by DFT, which in a few left the potential's cell as it was. Unlike the crystal, the competing phases and elements weren't searched for opposed orders of spins that no one atom holds, which could lower some of them.", "Another structure of this formula, one built by analogy with a form of Sr₅Sb₃, in space group Pnma, lies 17 meV per atom above the crystal.", "Each spin is spread over several atoms or lies between them. The spin density's absolute value adds up to 0.88 μB per formula unit, and the moments within atomic spheres, without their signs, to 0.10. The state that counts as parallel spins has a net moment of 1.00 μB per formula unit."]}, "run_times": {"relaxation_and_ground_state": ["r²SCAN+rVV10 single point, 21 runs: from 10 s (16 atoms, 12 k-points, spin-polarised, light settings) to 4.8 min (32 atoms, 48 k-points, spin-polarised) on 4 vCPUs, summing to 23 min.", "r²SCAN+rVV10 single point, 11 runs (spin-polarised): from 9 s (16 atoms, 4×4×4 k-mesh, light settings) to 3.5 min (32 atoms, 144 k-points) on 16 vCPUs, summing to 11 min.", "r²SCAN+rVV10 relaxation, 7 runs: from 13 s (16 atoms, 80 k-points, 4 steps) to 2.2 min (32 atoms, 48 k-points, spin-polarised, 3 steps) on 16 vCPUs, summing to 3.9 min.", "r²SCAN+rVV10 single point with band energies, 4 runs (32 atoms, spin-polarised): from 57 s (16 k-points, bands at 10 k-points) to 5.3 min (48 k-points, bands at 11 k-points) on 16 vCPUs (Intel Xeon), summing to 12 min.", "r²SCAN+rVV10+SOC single point with band energies (32 atoms, 16 k-points, bands at 10 k-points): 32 min on 16 vCPUs (Intel Xeon).", "Together these used 17 vCPU-hours."]}}